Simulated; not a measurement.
{"formula": "TiCuAu2", "space_group": "Pmmm", "property": "Bader charges", "method": {"name": "r²SCAN, with Bader's analysis of the density", "program": "our DFT code", "known_error": "In our tests on over 100 crystals, our DFT code's and VASP's mean charges of an element differed by 0.01 e in the median, and by about 0.3 e at most, in perchlorates, where our DFT code's match a calculation with all the electrons."}, "notes": ["A Bader charge is not an oxidation state: in a salt it's usually smaller, and in an alloy it also counts how the atoms share the space.", "Our own script averages the atoms' charges, and gives any maximum of the density on a bond between two like atoms of a non-metal or metalloid to those atoms.", "Electrons between the atoms, as in an electride, count as an atom's unless the density has a maximum there.", "The values leave out spin–orbit coupling.", "The remaining notes are on the crystal's structure and ground state.", "r²SCAN can give a metal moments that are too large, or that the real one lacks, and can choose the wrong order."], "structure": {"cell": {"a": 3.049, "b": 6.108, "c": 6.742}, "sites": [["Ti", "2m", 0, 0.2309, 0], ["Cu", "2n", 0, 0.2685, 0.5], ["Au", "2s", 0.5, 0, 0.279], ["Au", "2t", 0.5, 0.5, 0.2498]], "relaxed_in": "r²SCAN", "starting_structure": "a calculated one from the Alexandria database"}, "values": {"mean_charges_e": {"Ti": 1.45, "Cu": 0.3, "Au": -0.87}, "mean_basin_volumes_Å3": {"Ti": 10.4, "Cu": 11.3, "Au": 20.6}}, "ground_state": {"method": "r²SCAN", "program": "our DFT code", "energy_above_hull_meV_per_atom": 81, "magnetic_order": "antiferromagnetic"}, "notes_on_the_results": {"notes": ["The remaining notes are on the crystal's structure and ground state.", "The crystal's relaxation began in space group P4/mmm with 4 atoms in the primitive cell, and didn't keep that symmetry.", "Against the structure on which the magnetic orders were first compared, the lowest one's relaxation shifts atoms by up to 0.12 Å."]}, "run_times": {"this_property": ["Our DFT code, r²SCAN single point with Bader charges (16 atoms, 864 k-points, spin-polarised): 99 s on 16 vCPUs (Intel Xeon)."]}}